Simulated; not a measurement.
{"formula": "Pb2MgCl6", "space_group": "P4_2/mnm", "property": "band gap", "method": {"name": "HSE06, without phonons or spin–orbit coupling, but for the values that name the coupling", "program": "dft", "known_error": "In our tests on 56 compounds of Tl, Pb or Bi, HSE06 without spin–orbit coupling missed the measured gap by 0.5 eV on average, and was usually too wide."}, "notes": ["HSE06's band edges were sought on its k-mesh, at points where the ground state's bands lie at or near their edges, and where its own levels pointed to a narrower gap. So a place that symmetry doesn't fix is usually taken from those bands, and is only rough.", "The change that spin–orbit coupling makes to the gap is from HSE06 made self-consistent with it.", "If this is a halide perovskite, its gap with the coupling is far too narrow: in our tests by 0.5 eV with germanium, and in static cubic cells by 1.1 to 2.1 with tin and 1.5 with lead.", "Coordinates of k are in the reciprocal axes of the conventional cell."], "values": {"band_gap_eV": 4.54, "gap_type": "indirect", "valence_top_at": "Γ", "conduction_bottom_at": "near k = (0.27, 0.2, 0)", "least_direct_gap_eV": 4.6, "least_direct_gap_at": "near k = (0.29, 0, 0)", "band_gap_with_spin_orbit_eV": 3.88, "least_direct_gap_with_spin_orbit_eV": 3.93}, "structure": {"cell": {"a": 6.446, "c": 12.471}, "sites": [["Pb", "4e", 0, 0, 0.3341], ["Mg", "2a", 0, 0, 0], ["Cl", "4f", 0.2777, 0.2777, 0], ["Cl", "8j", 0.3135, 0.3135, 0.3521]], "relaxed_in": "r²SCAN+rVV10", "starting_structure": "a calculated one from the Alexandria database"}, "ground_state": {"method": "r²SCAN+rVV10", "program": "dft", "energy_above_hull_meV_per_atom": 76, "band_gap_eV": 4.03, "band_gap_with_spin_orbit_eV": 3.34, "magnetic_order": "none"}, "run_times": {"this_property": ["HSE06 single point with band energies, 2 runs (18 atoms): 18 s (18 k-points, bands at 7 k-points) and 20 s (8 k-points, bands at 4 k-points) on 16 vCPUs (Intel Xeon).", "HSE06+SOC single point with band energies (18 atoms, 8 k-points, bands at 4 k-points): 84 s on 32 vCPUs (Intel Xeon).", "Together these used 55 vCPU-minutes."]}}